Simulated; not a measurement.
{"formula": "LaIrPd", "space_group": "Imma", "property": "orbital make-up of the electronic states", "method": {"name": "r²SCAN, with Löwdin's projections of the states", "program": "our DFT code", "known_error": "In our tests on 61 crystals, our DFT code and VASP agreed within 0.05 eV on a centre and 1 point on a share nine times in ten, but another choice of orbitals often changes a share by 10 to 60% of itself, and typically moves a centre by 0.1 eV, or by 0.3 for an early metal's d and 0.7 for a metal's p."}, "notes": ["Our DFT code projects the states on free atoms' orbitals, made orthogonal by Löwdin's method, and our own script averages over energy, so counts and shares are approximate.", "A shell's centre is the mean energy of the middle 80% of its filled states, over all its element's atoms, and its marks are the means around their 10% and 90% points. Its count includes its share of the bonds, so a formally empty shell has one too.", "Energies are from the Fermi level, and states are counted down to −12 eV, or −17 for La 5d. A shell may have gaps between its marks, so its centre is a mean and needn't be a level. Weight in a distant band can pull a mark far out, and the centre too.", "Densities of states are of both spins, and are converged to about 5%, except beside narrow peaks and in dips. Those at the Fermi level are averaged over about 0.1 eV, so beside a steep edge they take in its tail.", "The rest of the states lies in shells that aren't named, such as most elements' outer s, or in no orbital, as between the atoms. Most metals' empty p shells aren't projected on, so their neighbours' counts and shares take in part of that weight.", "The d shell of La is wide enough to take in part of the neighbours' states, so its weight in the filled states and at the Fermi level can be too high.", "The f shell of La is empty in the free atom, so its count is mixed in from other states, and its weight in the filled states and at the Fermi level depends much on the projection.", "These states are calculated without spin–orbit coupling, which would split Ir 5d."], "values": {"filled_shells": {"La 5d": {"electrons_per_atom": 2.2, "centre_eV": -3.02, "lower_mark_eV": -5.3, "upper_mark_eV": -0.6}, "La 4f": {"electrons_per_atom": 0.2, "centre_eV": -2.21, "lower_mark_eV": -4.4, "upper_mark_eV": -0.5}, "Ir 5d": {"electrons_per_atom": 8.0, "centre_eV": -2.58, "lower_mark_eV": -4.6, "upper_mark_eV": -0.8}, "Pd 4d": {"electrons_per_atom": 9.2, "centre_eV": -3.46, "lower_mark_eV": -4.9, "upper_mark_eV": -1.6}}, "states_at_the_fermi_level_per_eV_per_atom": 0.59, "mean_states_per_eV_per_atom_in_ranges_from_the_fermi_level": {"−1.5 to 0 eV": 0.77, "−0.3 to 0 eV": 0.58, "0 to 0.3 eV": 0.65, "0 to 1.5 eV": 0.73}, "shares_at_the_fermi_level_percent": {"Ir 5d": 31, "La 5d": 31, "Pd 4d": 16, "La 4f": 4, "the rest": 18}, "states_at_the_fermi_level_per_eV_per_atom_of_its_element": {"La 5d": 0.54, "La 4f": 0.072, "Ir 5d": 0.56, "Pd 4d": 0.29}}, "structure": {"cell": {"a": 5.427, "b": 5.477, "c": 7.803}, "sites": [["La", "4e", 0, 0.25, 0.6281], ["Ir", "4a", 0, 0, 0], ["Pd", "4c", 0.25, 0.25, 0.25]], "relaxed_in": "r²SCAN", "starting_structure": "a calculated one from the Alexandria database"}, "ground_state": {"method": "r²SCAN", "program": "our DFT code", "energy_above_hull_meV_per_atom": 64, "magnetic_order": "none"}, "notes_on_the_results": {"notes": ["Within 1.5 eV of the Fermi level the density of states, per eV and atom and averaged over about 0.1 eV, is highest (1.44) at the lower end of that range. Within 1.5 eV of the Fermi level it is lowest (0.37) at +0.65 eV."]}, "run_times": {"this_property": ["Our DFT code, r²SCAN single point with density of states (6 atoms, 9×9×9 k-mesh, 17×17×17 k-mesh for the density of states): 18 s on 16 vCPUs (AMD EPYC)."]}}